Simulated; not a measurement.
{"formula": "Li10B14O25Cl2", "space_group": "F23", "property": "Raman spectrum", "method": {"name": "harmonic modes at Γ, from force constants, Born charges and Raman tensors by perturbation theory in r²SCAN, with Placzek's formula for a powder's areas at 532 nm and 300 K, off resonance", "program": "The DFT code, with our own scripts for the modes, their symmetries and their areas", "known_error": "In our tests on 40 insulators, half of 110 measured Raman lines were met within 1.4%, and nine in ten within 7%; the line of largest area was the one that is measured strongest in 8 of 10 crystals (whose spectra we took from memory), and no efficiency was set against a measured one."}, "notes": ["Strongest means of largest area. Widths aren't calculated, and a narrow line may stand taller.", "Only a few kinds of bond are examined in naming a mode's motion, so it may also stretch others.", "The remaining notes are on the crystal's structure and ground state.", "The gap in r²SCAN is typically 20 to 30% too narrow, by our tests."], "values": {"lines_allowed_by_symmetry": 61, "strongest_line_cm-1": 609, "strongest_line_percent_of_area": 30, "strongest_line_efficiency_1e-9_per_cm_per_sr": 13, "total_efficiency_1e-9_per_cm_per_sr": 43, "lines": [{"frequency_cm-1": 130, "symmetry": "T", "area_percent_of_strongest": "<1", "kinetic_energy_and_motion": "Cl 58%, O 31%"}, {"frequency_cm-1": 157, "symmetry": "T", "area_percent_of_strongest": "<1", "kinetic_energy_and_motion": "Cl 79%, O 15%"}, {"frequency_cm-1": 167, "symmetry": "T", "area_percent_of_strongest": 1, "kinetic_energy_and_motion": "O 72%, B 18%"}, {"frequency_cm-1": 179, "symmetry": "E", "area_percent_of_strongest": 3, "kinetic_energy_and_motion": "O 69%, B 16%"}, {"frequency_cm-1": 183, "symmetry": "T", "area_percent_of_strongest": 8, "kinetic_energy_and_motion": "O 35%, Cl 29%, B 21%"}, {"frequency_cm-1": 196, "symmetry": "T", "area_percent_of_strongest": 24, "kinetic_energy_and_motion": "O 48%, B 25%"}, {"frequency_cm-1": 199, "symmetry": "T", "area_percent_of_strongest": 4, "kinetic_energy_and_motion": "O 74%, Li 18%"}, {"frequency_cm-1": 227, "symmetry": "T", "area_percent_of_strongest": 7, "kinetic_energy_and_motion": "Li 78%, O 17%"}, {"frequency_cm-1": 257, "symmetry": "T", "area_percent_of_strongest": 2, "kinetic_energy_and_motion": "Li 88%"}, {"frequency_cm-1": 276, "symmetry": "E", "area_percent_of_strongest": 11, "kinetic_energy_and_motion": "Li 83%"}, {"frequency_cm-1": 278, "symmetry": "T", "area_percent_of_strongest": 1, "kinetic_energy_and_motion": "Li 72%, O 20%"}, {"frequency_cm-1": 317, "symmetry": "A", "area_percent_of_strongest": 2, "kinetic_energy_and_motion": "O 79%, B 20%"}, {"frequency_cm-1": 326, "symmetry": "T", "area_percent_of_strongest": "<1", "kinetic_energy_and_motion": "Li 67%, O 26%"}, {"frequency_cm-1": 329, "symmetry": "T", "area_percent_of_strongest": 2, "kinetic_energy_and_motion": "O 55%, Li 39%"}, {"frequency_cm-1": 342, "symmetry": "T", "area_percent_of_strongest": 2, "kinetic_energy_and_motion": "O 71%, Li 21%"}, {"frequency_cm-1": 360, "symmetry": "E", "area_percent_of_strongest": 2, "kinetic_energy_and_motion": "Li 52%, O 40%"}, {"frequency_cm-1": 375, "symmetry": "A", "area_percent_of_strongest": 2, "kinetic_energy_and_motion": "O 64%, Li 21%"}, {"frequency_cm-1": 378, "symmetry": "T", "area_percent_of_strongest": "<1", "kinetic_energy_and_motion": "Li 75%, O 19%"}, {"frequency_cm-1": 383, "symmetry": "T", "area_percent_of_strongest": "<1", "kinetic_energy_and_motion": "Li 49%, O 43%"}, {"frequency_cm-1": 385, "symmetry": "T", "area_percent_of_strongest": 1, "kinetic_energy_and_motion": "O 53%, Li 36%"}, {"frequency_cm-1": 394, "symmetry": "A", "area_percent_of_strongest": "<1", "kinetic_energy_and_motion": "Li 95%"}, {"frequency_cm-1": 402, "symmetry": "T", "area_percent_of_strongest": 4, "kinetic_energy_and_motion": "Li 61%, O 35%"}, {"frequency_cm-1": 409, "symmetry": "E", "area_percent_of_strongest": 5, "kinetic_energy_and_motion": "O 59%, Li 39%"}, {"frequency_cm-1": 418, "symmetry": "T", "area_percent_of_strongest": "<1", "kinetic_energy_and_motion": "Li 58%, O 34%"}, {"frequency_cm-1": 446, "symmetry": "T", "area_percent_of_strongest": "<1", "kinetic_energy_and_motion": "O 46%, Li 29%, B 24%"}, {"frequency_cm-1": 476, "symmetry": "T", "area_percent_of_strongest": "<1", "kinetic_energy_and_motion": "O 79%"}, {"frequency_cm-1": 489, "symmetry": "T", "area_percent_of_strongest": 1, "kinetic_energy_and_motion": "O 61%, B 22%, Li 17%"}, {"frequency_cm-1": 492, "symmetry": "E", "area_percent_of_strongest": "<1", "kinetic_energy_and_motion": "O 81%"}, {"frequency_cm-1": 492, "symmetry": "A", "area_percent_of_strongest": 6, "kinetic_energy_and_motion": "Li 74%, O 19%"}, {"frequency_cm-1": 519, "symmetry": "T", "area_percent_of_strongest": 3, "kinetic_energy_and_motion": "O 79%"}, {"frequency_cm-1": 542, "symmetry": "E", "area_percent_of_strongest": 2, "kinetic_energy_and_motion": "O 80%, B 20%"}, {"frequency_cm-1": 547, "symmetry": "A", "area_percent_of_strongest": 46, "kinetic_energy_and_motion": "O 79%, B 17%"}, {"frequency_cm-1": 566, "symmetry": "T", "area_percent_of_strongest": "<1", "kinetic_energy_and_motion": "O 83%"}, {"frequency_cm-1": 609, "symmetry": "A", "area_percent_of_strongest": 100, "kinetic_energy_and_motion": "O 81%, B 18%"}, {"frequency_cm-1": 609, "symmetry": "T", "area_percent_of_strongest": "<1", "kinetic_energy_and_motion": "O 62%, B 31%"}, {"frequency_cm-1": 626, "symmetry": "T", "area_percent_of_strongest": 2, "kinetic_energy_and_motion": "O 74%, B 26%"}, {"frequency_cm-1": 683, "symmetry": "T", "area_percent_of_strongest": 1, "kinetic_energy_and_motion": "O 69%, B 31%"}, {"frequency_cm-1": 689, "symmetry": "T", "area_percent_of_strongest": 8, "kinetic_energy_and_motion": "B 66%, O 34%"}, {"frequency_cm-1": 709, "symmetry": "E", "area_percent_of_strongest": 4, "kinetic_energy_and_motion": "O 90%"}, {"frequency_cm-1": 748, "symmetry": "T", "area_percent_of_strongest": 10, "kinetic_energy_and_motion": "O 74%, B 26%"}, {"frequency_cm-1": 755, "symmetry": "A", "area_percent_of_strongest": 8, "kinetic_energy_and_motion": "B 54%, O 44%"}, {"frequency_cm-1": 788, "symmetry": "A", "area_percent_of_strongest": 9, "kinetic_energy_and_motion": "O 63%, B 36%"}, {"frequency_cm-1": 788, "symmetry": "T", "area_percent_of_strongest": "<1", "kinetic_energy_and_motion": "O 86%"}, {"frequency_cm-1": 842, "symmetry": "E", "area_percent_of_strongest": "<1", "kinetic_energy_and_motion": "O 88%"}, {"frequency_cm-1": 886, "symmetry": "T", "area_percent_of_strongest": 1, "kinetic_energy_and_motion": "O 71%, B 29%"}, {"frequency_cm-1": 906, "symmetry": "A", "area_percent_of_strongest": "<1", "kinetic_energy_and_motion": "B 58%, O 41%"}, {"frequency_cm-1": 932, "symmetry": "T", "area_percent_of_strongest": 1, "kinetic_energy_and_motion": "B 62%, O 38%; stretches B–O"}, {"frequency_cm-1": 941, "symmetry": "T", "area_percent_of_strongest": 7, "kinetic_energy_and_motion": "B 67%, O 33%; stretches B–O"}, {"frequency_cm-1": 960, "symmetry": "E", "area_percent_of_strongest": 2, "kinetic_energy_and_motion": "B 64%, O 36%; stretches B–O"}, {"frequency_cm-1": 962, "symmetry": "T", "area_percent_of_strongest": "<1", "kinetic_energy_and_motion": "O 67%, B 33%; stretches B–O"}, {"frequency_cm-1": 985, "symmetry": "T", "area_percent_of_strongest": "<1", "kinetic_energy_and_motion": "O 54%, B 46%; stretches B–O"}, {"frequency_cm-1": 1046, "symmetry": "A", "area_percent_of_strongest": 18, "kinetic_energy_and_motion": "O 81%, B 19%; stretches B–O"}, {"frequency_cm-1": 1063, "symmetry": "T", "area_percent_of_strongest": 1, "kinetic_energy_and_motion": "B 63%, O 36%; stretches B–O"}, {"frequency_cm-1": 1100, "symmetry": "T", "area_percent_of_strongest": "<1", "kinetic_energy_and_motion": "B 52%, O 47%; stretches B–O"}, {"frequency_cm-1": 1143, "symmetry": "T", "area_percent_of_strongest": 2, "kinetic_energy_and_motion": "B 76%, O 23%; stretches B–O"}, {"frequency_cm-1": 1173, "symmetry": "A", "area_percent_of_strongest": 7, "kinetic_energy_and_motion": "B 53%, O 46%; stretches B–O"}, {"frequency_cm-1": 1194, "symmetry": "E", "area_percent_of_strongest": 1, "kinetic_energy_and_motion": "B 84%, O 15%; stretches B–O"}, {"frequency_cm-1": 1224, "symmetry": "T", "area_percent_of_strongest": "<1", "kinetic_energy_and_motion": "B 78%, O 22%; stretches B–O"}, {"frequency_cm-1": 1330, "symmetry": "T", "area_percent_of_strongest": "<1", "kinetic_energy_and_motion": "B 74%, O 25%; stretches B–O"}, {"frequency_cm-1": 1384, "symmetry": "E", "area_percent_of_strongest": 1, "kinetic_energy_and_motion": "B 70%, O 30%; stretches B–O"}, {"frequency_cm-1": 1392, "symmetry": "T", "area_percent_of_strongest": "<1", "kinetic_energy_and_motion": "B 72%, O 28%; stretches B–O"}], "optical_modes_by_where_symmetry_allows_them": {"Raman": "11A + 11E", "Raman and infrared": "39T"}, "mean_electronic_permittivity": 2.69}, "structure": {"cell": {"a": 12.093}, "sites": [["Li", "16e", 0.1153, 0.1153, 0.1153], ["Li", "24f", 0.2929, 0, 0], ["B", "16e", 0.3309, 0.3309, 0.3309], ["B", "16e", 0.8507, 0.8507, 0.8507], ["B", "24g", 0.5007, 0.25, 0.25], ["O", "4c", 0.25, 0.25, 0.25], ["O", "48h", 0.0677, 0.1507, 0.7719], ["O", "48h", 0.0702, 0.2316, 0.3477], ["Cl", "4a", 0, 0, 0], ["Cl", "4b", 0.5, 0.5, 0.5]], "relaxed_in": "r²SCAN", "starting_structure": "a calculated one from the Materials Project"}, "ground_state": {"method": "r²SCAN", "program": "dft", "energy_above_hull_meV_per_atom": 0, "magnetic_order": "none"}, "notes_on_the_results": {"notes": ["In the vibration at 609 cm⁻¹, with the largest move of an atom taken as 0.1 Å, the first-order changes of length include +0.01 to +0.06 Å for B–O (1.37 to 1.48 Å long, and changing most at 1.48), −0.07 to −0.01 Å for Li–O (1.98 to 2.15 Å long, and changing most at 1.98) and −0.02 to +0.02 Å for Li–Cl (2.41 to 2.50 Å long).", "For the three strongest lines, the sites with at least 15% of the kinetic energy are: O3 (78%) in the A line at 609 cm⁻¹; O2 (70%) in the A line at 547 cm⁻¹; O2 (31%) and B1 (19%) in the T line at 196 cm⁻¹. An element's sites are numbered in the structure's order.", "Polar modes are given at their transverse frequencies, with only the Raman area that is scattered within about 15 cm⁻¹ of those. Their longitudinal and oblique waves scatter at other frequencies, up to 1425 cm⁻¹, and are left out of the lines, the total and the shares.", "A separate calculation of its harmonic spectrum, by frozen waves, found no imaginary mode at its own wavevectors."]}, "run_times": {"this_property": ["r²SCAN DFPT Γ-point phonons, permittivity and Born charges with their ground state (51 atoms, 3×3×3 k-mesh, further k-points of its own for the field's response): 2.8 min on 16 vCPUs (Intel Xeon).", "r²SCAN DFPT Raman tensors and χ⁽²⁾ with their ground state (51 atoms, 2×2×2 k-mesh, further k-points of its own for the field's response): 66 s on 16 vCPUs (Intel Xeon).", "Together these used 62 vCPU-minutes."]}}